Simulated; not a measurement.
{"formula": "Zr3O3N2", "space_group": "Cm", "property": "point defect", "of": {"defect": "Al on Zr's site", "site": ["Zr", "2a", 0.7173, 0, 0.8711]}, "method": {"name": "r²SCAN supercell at one k-point, searched from several starting structures in PBEsol, corrected for its size, and set against HSE06's band edges", "program": "VASP 6.6.1, with our DFT code for the band edges and the permittivity, and pydefect 0.10.1 for the correction", "known_error": "Twenty-four acceptors' levels were 0.26 eV from measured ones on average, and mostly too deep, and localised holes were up to 0.8 eV too deep; formation energies were 0.5 eV off for Schottky and Frenkel pairs, nearly all in halides, and a like calculation of neutral oxygen vacancies was 0.8 eV off."}, "notes": ["N₂ and O₂ are taken as no richer than at 1000 K and 1 bar, and all else is at 0 K.", "The remaining notes are on the crystal's structure and ground state.", "The gap in r²SCAN is typically 20 to 30% too narrow, by our tests."], "caution": "Some of these results are doubtful; see the notes after them.", "structure": {"cell": {"a": 10.599, "b": 4.053, "c": 10.655, "beta": 90.39}, "sites": [["Zr", "2a", 0, 0, 0], ["Zr", "2a", 0.0025, 0, 0.3707], ["Zr", "2a", 0.0473, 0, 0.6823], ["Zr", "2a", 0.665, 0, 0.1903], ["Zr", "2a", 0.7147, 0, 0.4939], ["Zr", "2a", 0.7173, 0, 0.8711], ["O", "2a", 0.5504, 0, 0.0058], ["O", "2a", 0.6104, 0, 0.6866], ["O", "2a", 0.8093, 0, 0.046], ["O", "2a", 0.8124, 0, 0.3187], ["O", "2a", 0.8975, 0, 0.8155], ["O", "2a", 0.9018, 0, 0.5503], ["N", "2a", 0.0934, 0, 0.1785], ["N", "2a", 0.1531, 0, 0.8607], ["N", "2a", 0.1578, 0, 0.516], ["N", "2a", 0.5596, 0, 0.3595]], "relaxed_in": "r²SCAN", "starting_structure": "a calculated one from the Materials Project"}, "values": {"host_band_gap_eV": 3.88, "stable_charges": [0, -1], "further_charges_may_be_stable": true, "transition_levels": [{"charges": "0/-1", "above_valence_band_eV": 0.45, "below_conduction_band_eV": 3.43, "kind": "hole localised at the defect"}], "formation_energy_with_fermi_level_at_valence_band_top_eV": {"0": 3.55, "-1": 4.0}, "formation_energy_with_fermi_level_in_mid_gap_eV": 2.06, "growth_for_these_energies": {"favours_the_defect": "most", "chemical_potentials_from_elements_at_0_K_eV": {"Al": -2.23, "Zr": -2.9}, "in_equilibrium_with": ["N₂ gas at 1000 K and 1 bar", "solid ZrO₂ from the Materials Project", "solid Zr₂ON₂ from the Materials Project", "solid AlN from the Materials Project"]}, "unpaired_electrons": {"0": 1, "-1": 0}, "capture_of_a_carrier": {"charge_before": 0, "captures": "electron", "zero_phonon_line_eV": 3.43, "relaxation_energy_eV": 0.89, "mean_phonon_energy_meV": 59, "huang_rhys_factor": 15.0, "classical_barrier_to_nonradiative_capture_eV": 1.81, "emission_peak_if_radiative_eV": 2.54, "emission_width_at_300_K_eV": 0.6}}, "ground_state": {"method": "r²SCAN", "program": "our DFT code", "energy_above_hull_meV_per_atom": 3, "magnetic_order": "none"}, "notes_on_the_results": {"notes": ["Charges from +1 to −1 were calculated, in a supercell of 80 atoms whose images lie 10.6 Å apart. There, at one mean-value k-point, away from Γ, VASP relaxed twelve defect structures with PBEsol, and then, with r²SCAN, the best at each charge that the defect held. A relaxation stops, often at its first step in the second functional, once it is predicted to gain under 4 meV more in the first or 8 meV in the second, and that gain is counted. One that runs out of steps may have up to 50 meV left. The size correction (after Kumagai and Oba) uses a static permittivity of 13 to 25 by axis. Of three sites it is on the one that is lowest at a charge of −1, by 0.20 and 0.51 eV in PBEsol. Its other charges were started only there, and on another site its levels may differ. Of the six sites that Zr has, only three were calculated.", "Aligned by the mean electrostatic potential, HSE06's valence-band top lies 0.50 eV below r²SCAN's, and its conduction-band bottom 0.30 eV above r²SCAN's, whose gap is 3.08 eV with the supercell's settings. Unless it is said below, a deep level stays put while those edges move, so its depth changes by that edge's shift.", "At the level (0/−1) the hole is localised on a single N (one with 1 Al and 3 Zr neighbours). Its energy is taken from the orbital that it empties, in the distorted cell with that orbital filled, since r²SCAN would spread it out, and moves with the valence-band top from r²SCAN to HSE06. It isn't known whether the defect can turn positive, since no starting structure put a second hole into the first one's distortion.", "At a charge of −1, it has 2 O at 1.84 to 1.88 Å and 2 N at 2.02 Å, where Zr had 4 O at 2.00 to 2.28 Å and 2 N at 2.14 Å (of which 2 O are now 2.50 to 2.54 Å away). At a charge of 0 the defect has the localised hole. 59% of its orbital is on one N, with 7% on one Zr nearby. The N's bond to Al, of 2.02 Å, shortens by 0.01 Å, and its 3 bonds to Zr, of 2.18 to 2.22 Å, lengthen by between 0.11 and 0.17 Å.", "These energies put the crystal 3 meV per atom above its competing phases of other formulas, which is within the functional's error, so it is taken as level with them, which narrows the chemical potentials' range or fixes them.", "At a charge of 0 the defect can capture an electron from the conduction-band bottom, which frees 3.43 eV. The atoms then move, by 1.9 amu^½ Å in mass-weighted distance, and give 0.89 eV to phonons, so the emission peaks at 2.54 eV. Of that relaxation, 0.25 eV is the correction for the cell's size, mostly for the ions' polarisation beyond it. The motion and its forces are only those within the cell. By the forces that set off that motion, the phonons' mean energy is 59 meV, and so the Huang–Rhys factor is 15. That makes the band 0.54 eV wide at half its height in the cold, and 0.60 eV at 300 K. The two states' parabolas cross 1.8 eV up, which is the classical barrier to capture without light. Any error in HSE06's gap passes into these energies. Stiff modes rule the phonons' mean energy, so the Huang–Rhys factor is a lower bound. In our tests in GaN, this method's emission peaks were 0.15 to 0.9 eV too low.", "Whether the perfect crystal traps a hole as deeply isn't known.", "With the Fermi level at the valence-band top, the formation energy is 4.67 eV at a charge of +1. By these runs that charge is never stable, and in a larger cell the defect may not keep it.", "Only the nearest neighbours are listed, so longer bonds may be left out. HSE06 often makes so wide a gap too narrow, by a few tenths of an eV or, in the widest, by over 2 eV, so levels may lie further from one edge or both than is given, and one just inside the true gap may be missed. The edges' error also passes into the formation energies of charged states, and of those with a shallow or localised carrier."]}, "run_times": {"this_property": ["Our DFT code, r²SCAN single point (16 atoms, 48 k-points): 8 s on 4 vCPUs (AMD EPYC).", "Our DFT code, HSE06 single point with band energies (16 atoms, 24 k-points, bands at 4 k-points): 72 s on 16 vCPUs (AMD EPYC).", "Our DFT code, r²SCAN single point with band energies (16 atoms, 98 k-points, bands at 4 k-points): 15 s on 4 vCPUs (AMD EPYC).", "Our DFT code, r²SCAN DFPT Γ-point phonons, permittivity and Born charges with their ground state (16 atoms, 48 k-points, further k-points of its own for the field's response): 48 s on 16 vCPUs (AMD EPYC).", "pydefect, finite-size charge corrections, 21 runs: 2 to 4 s each on 4 vCPUs (AMD EPYC), summing to 60 s.", "Its runs, timed or not, include those on the perfect crystal, and any on an element, but not those behind its hull of competing phases."]}}